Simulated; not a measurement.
{"formula": "CrSeBr", "space_group": "P3m1", "property": "refractive index and optical absorption", "method": {"name": "r²SCAN+rVV10 by independent particles, moved to HSE06's gap, without excitons, local fields, phonons or spin–orbit coupling", "program": "dft", "known_error": "We have no test on magnets, and in our tests on 54 other crystals with direct gaps over 1.2 eV, it missed the refractive index measured below the gap by 3% on average."}, "notes": ["In a magnet one shift for all transitions is crude, and those within an ion's own shell, which colour many such crystals, are missing. Local fields would lower the index and the absorption most for light polarised perpendicular to its layers. In our tests on four layered semiconductors, that index less the one within the layers was 0.2 to 0.6 too high, so a large birefringence may be half the real one, and a small one many times too small or of the wrong sign.", "The onsets share the error of HSE06's gap. In our tests on 44 magnetic insulators of 3d metals, HSE06 missed the measured gap, mostly an edge of absorption, by 0.7 eV on average, and was usually too wide.", "Coordinates of k are in the reciprocal axes of the conventional cell.", "The remaining notes are on the crystal's structure and ground state.", "Without a U, the gap in r²SCAN+rVV10 of a compound with moments on an open d shell can be several times too narrow.", "r²SCAN+rVV10 can choose the wrong magnetic order, or give one to a crystal that really has none."], "caution": "The crystal's structure or ground state is in some doubt; see the notes after the results.", "values": {"refractive_index_at_long_wavelengths": 2.59, "electronic_permittivity": 6.69, "refractive_index_at_589_nm": 2.87, "refractive_index_at_589_nm_by_polarisation": {"across c": 2.98, "along c": 2.64}, "birefringence_at_long_wavelengths": 0.271, "birefringence_at_589_nm": 0.34, "abbe_number": null, "onset_of_direct_absorption_at_1_per_μm_eV": 2.54, "onset_above_band_gap_eV": 0.53, "onset_of_direct_absorption_at_10_per_μm_eV": 2.73, "direct_absorption_at_589_nm_per_μm": 0, "efficiency_of_an_ideal_solar_cell_0.5_μm_thick_by_direct_absorption_percent": 8.7}, "structure": {"cell": {"a": 3.606, "c": 6.159}, "sites": [["Cr", "1a", 0, 0, 0], ["Se", "1b", "1/3", "2/3", 0.2175], ["Br", "1c", "2/3", "1/3", 0.7431]], "relaxed_in": "r²SCAN+rVV10", "starting_structure": "a calculated one from the Alexandria database"}, "ground_state": {"method": "r²SCAN+rVV10", "program": "dft", "energy_above_hull_meV_per_atom": 0, "magnetic_order": "ferromagnetic"}, "notes_on_the_results": {"notes": ["Every transition is moved up by 0.88 eV, which makes the least direct gap 2.52 eV, as in HSE06. The band gap in HSE06 is 2.01 eV, and without phonons nothing is absorbed between the two.", "The transition across r²SCAN+rVV10's least direct gap, at a point near k = (0.01, 0.25, 0.31), is weak: its Kane energy 2|p|²/m is 0.36 eV, as a mean over polarisations (0.05 across c and 0.98 along c). The first transition at that point whose mean Kane energy is 1 eV or more lies 0.75 eV higher.", "Some polarisation reaches 1 per μm at 2.52 eV, and at 2.65 eV all of them do, a spread of 0.13 eV. By axis, it is first reached at 2.65 eV across c and 2.52 eV along c.", "Up to 10 eV, the mean ε₂, smoothed by 0.1 eV, has peaks of 7.6 at 3.5 eV, 8.6 at 4.5 eV, 7.8 at 5.4 eV and 4.0 at 7.5 eV.", "The mean index rises by 0.4311 from 656 to 486 nm, for an Abbe number of 4.3, which doesn't count, since the crystal absorbs at or near those wavelengths.", "Sunlight (AM1.5G) offers 14.4 mA/cm² above the band gap of 2.01 eV, of which a film 500 nm thick on a mirror, with no reflection at its front, absorbs 5.6 by direct transitions. With only the radiative loss of a perfect absorber with that gap, a film's efficiency would be 8.7%. With so indirect a gap a real film also absorbs with a phonon's help, as silicon does, and could be far more efficient.", "The remaining notes are on the crystal's structure and ground state.", "The gap depends on the magnetic order: on the k-points of the final runs in r²SCAN+rVV10, an order with opposed spins at +0.9 meV per Cr has a gap about 0.3 eV wider than the given order's."]}, "run_times": {"this_property": ["HSE06 single point with band energies (3 atoms, 144 k-points, bands at 4 k-points, spin-polarised): 16 s on 16 vCPUs (AMD EPYC).", "r²SCAN+rVV10 single point with independent-particle optics (3 atoms, 600 k-points, 39 bands, k·p interpolation between the k-points, spin-polarised): 55 s on 4 vCPUs (Intel Xeon).", "r²SCAN+rVV10 single point with independent-particle optics (3 atoms, 600 k-points, 1 k-point for the optics, 11 empty bands, spin-polarised): 24 s on 4 vCPUs (Intel Xeon).", "Together these used 9.5 vCPU-minutes."]}}